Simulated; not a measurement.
{"formula": "TiTaFe2", "space_group": "P4/mmm", "property": "optical response and colour of a metal", "method": {"name": "r²SCAN", "program": "dft", "known_error": "In our tests on 21 metals, its reflectance near 633 nm missed the measured one by 4 percentage points in the median, but by 19 to 28 in copper, TiN and AuAl₂, and in an earlier test by 38 in VN."}, "notes": ["The spectrum is that of independent particles, without local fields or spin–orbit coupling. The free electrons' damping isn't calculated, but taken as 0.1 eV. The transitions between bands are smeared by 0.1 eV, and their lifetimes, which would smooth peaks and dips, are left out.", "A reflectance is a flat surface's at normal incidence, and the colour is that of its mirror reflection in daylight. They and ε are means over polarisations. The film is free-standing and has that mean ε, and the sunlight is AM1.5G. The sphere is far smaller than the wavelength, and a value for a range is a mean over photon energy. The dip is the lowest clear local minimum from 390 to 750 nm, and its place is only rough.", "These are the figures of the magnetic order that is given, and can change much with that order. The plasma energy and colour can be far off if the moments are false.", "The lowest plasmon is taken as the first energy at which ε₁ rises through zero with an ε₂ under 2, or under 5 if that zero is sharp. The strongest peak of energy loss can lie far higher. Over 8 eV ε₁ often grazes zero, so the plasmon can be many eV wide, and another zero could have counted. Its energy hasn't been tested against measurement.", "The remaining notes are on the crystal's structure and ground state.", "r²SCAN puts the magnetic metals Cr, Fe and Co too low in energy beside many of their compounds, so one that has been made can seem unstable, most of all where that element is among its competing phases.", "r²SCAN can give a metal moments that are too large, or that the real one lacks, and can choose the wrong order."], "structure": {"cell": {"a": 4.276, "c": 3.017}, "sites": [["Ti", "1a", 0, 0, 0], ["Ta", "1c", 0.5, 0.5, 0], ["Fe", "2e", 0, 0.5, 0.5]], "relaxed_in": "r²SCAN", "starting_structure": "a calculated one from the Alexandria database"}, "values": {"unscreened_plasma_energy_of_free_electrons_eV": 5.02, "polarisation_of_plasmon_and_onset": "none, as they are those of the mean ε", "lowest_plasmon_eV": 16.94, "interband_onset_eV": null, "reflectance_percent": {"450 nm": 52, "550 nm": 52, "633 nm": 55, "650 nm": 55}, "permittivity_at_633_nm": {"ε1": 4.7, "ε2": 25}, "dip_in_reflectance": {"wavelength_nm": 420, "reflectance_percent": 51}, "interband_ε2": {"0.5 eV": 21, "0.75 eV": 19, "1 eV": 21, "1.25 eV": 25, "1.5 eV": 27, "2 eV": 24, "3 eV": 21, "5 eV": 14}, "colour_CIELAB": {"L*": 78, "a*": 1, "b*": 1, "C*": 1}, "sunlight_absorbed_by_an_opaque_piece_percent": 44, "daylight_through_a_10_nm_film_percent": 19, "width_of_hyperbolic_range_eV": 0.0, "absorption_of_a_small_sphere_in_water_um2_per_um3": {"400 to 700 nm": 10, "700 to 1350 nm": 4.4}, "mean_interband_ε2_from_800_to_2500_nm": 22}, "ground_state": {"method": "r²SCAN", "program": "dft", "energy_above_hull_meV_per_atom": 31, "magnetic_order": "ferrimagnetic"}, "notes_on_the_results": {"notes": ["The free electrons' plasma energy is 5.02 eV (5.0 across c and 5.1 along c). The mean ε₁ first rises through zero at 0.92 eV, but with an ε₂ of 24 that is too damped to count as a plasmon. The lowest zero that is sharp, or has little loss, is the plasmon at 16.94 eV.", "Up to 8 eV, the mean ε₂ of the transitions between bands has a local peak of 29 at 1.7 eV. It is already over 1 at 0.3 eV, the lowest energy that is looked at, so no onset is given. A clear window, in which it stays under 1 just above the plasmon, is looked for only where the plasmon lies under 5 eV.", "The absorption of a small sphere of it in water has no strong, clear peak between 0.5 and 5 eV, but rises to 39 μm² per μm³ by 5 eV. The sphere's plasmon needs ε₁ near −3.5 and a small ε₂.", "From 3.43 eV to 3.51 eV, ε₁ is negative for one polarisation and positive for another. But to count as hyperbolic it has to be larger in size than ε₂ in both, and no such range is 0.05 eV wide. Within that stretch it comes nearest at 3.48 eV, where ε is 0.76 + 23i across c and −0.79 + 22i along c."]}, "run_times": {"this_property": ["r²SCAN single point with independent-particle optics (4 atoms, 3,840 k-points, 960-point k-mesh for the optics, 70 bands, k·p interpolation between the k-points, spin-polarised): 1.7 min on 4 vCPUs (Intel Xeon)."]}}